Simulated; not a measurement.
{"material": "amorphous N₅₅Si₄₅ at 2.805 g/cm³", "nominal_atomic_percent": {"N": 55.0, "Si": 45.0}, "how_its_cells_were_made": "Learned potentials (NEPs) cooled 6 melts of about 100 atoms (starting temperature 4600 to 5300 K) at 9.3 to 35 K/ps, at the stated density. Of several coolings of each, the amorphous one of lowest energy was annealed by the learned potential PET-MAD. The amorphous ones were 2 from NEP89 and 3 from the NEP fitted to PBEsol. VASP, in r²SCAN+rVV10 without spin, then relaxed each glass's atoms at 0 K. Springs hindered gas molecules from forming while it was hot. The density is an input. So fast a quench leaves far more dangling bonds than a real film has, and the composition may really crystallise or unmix.", "remarks": ["Some of these results are doubtful; see the notes after them."], "cell": "Number 2 of 5. One cell's values scatter about the glass's.", "atoms_in_the_cell": {"N": 56, "Si": 46}, "structure": {"method": "A learned potential's quench, last relaxed in r²SCAN+rVV10 by our DFT code.", "cubic_cell_side_angstrom": 10.712, "positions_angstrom": {"N": [[8.78, 8.28, 8.99], [4.57, 4.34, 8.51], [5.2, 8.29, 10.44], [2.94, 2.71, 10.58], [7.15, 5.55, 4.16], [7.9, 7.01, 6.47], [8.59, 10.59, 5.13], [9.28, 2.05, 7.13], [8.38, 3.07, 9.79], [10.46, 9.86, 10.7], [5.87, 0.6, 5.06], [6.22, 8.44, 4.63], [9.07, 7.93, 4.01], [10.56, 1.83, 4.42], [1.59, 8.67, 1.93], [4.9, 5.42, 0.21], [7.93, 2.67, 4.73], [0.52, 7.1, 10.56], [3.24, 7.35, 4.75], [9.24, 4.0, 2.79], [4.69, 10.39, 8.61], [6.21, 6.65, 8.41], [1.37, 3.24, 2.49], [9.42, 10.14, 2.48], [1.56, 0.62, 1.89], [0.35, 5.88, 3.07], [3.5, 6.88, 8.85], [5.34, 3.22, 4.16], [0.87, 7.7, 8.15], [6.63, 1.19, 2.5], [2.26, 5.52, 6.81], [9.49, 5.21, 5.3], [4.81, 10.43, 0.91], [0.2, 2.32, 9.56], [3.65, 9.81, 3.86], [7.93, 0.47, 0.18], [2.72, 8.96, 6.94], [10.01, 5.86, 7.9], [6.84, 9.45, 7.12], [7.45, 4.36, 7.31], [9.98, 1.9, 1.36], [7.17, 9.09, 1.87], [8.74, 6.67, 1.57], [4.97, 5.39, 5.85], [0.64, 7.28, 5.56], [10.55, 4.6, 0.52], [4.76, 7.63, 2.31], [2.88, 4.53, 4.18], [0.99, 9.91, 4.5], [1.84, 4.71, 9.36], [2.51, 9.21, 9.91], [5.69, 2.47, 0.15], [3.89, 2.19, 2.26], [2.97, 1.6, 4.71], [2.54, 5.57, 1.48], [6.83, 1.58, 8.45]], "Si": [[1.13, 8.71, 0.32], [5.84, 5.16, 7.46], [4.13, 0.31, 5.08], [7.42, 7.18, 4.84], [3.65, 2.93, 3.83], [5.19, 1.37, 1.45], [1.28, 5.55, 0.1], [6.54, 10.55, 8.44], [0.76, 6.41, 7.06], [9.1, 1.61, 5.45], [10.45, 2.71, 2.82], [7.75, 0.03, 1.81], [8.84, 10.07, 9.61], [10.61, 0.26, 1.3], [4.18, 9.7, 10.12], [3.55, 10.47, 7.27], [2.36, 2.17, 1.49], [4.29, 5.95, 1.8], [1.78, 2.94, 9.27], [7.39, 7.92, 7.86], [4.57, 3.73, 10.27], [10.25, 1.11, 8.39], [8.71, 5.52, 6.84], [2.43, 8.2, 8.5], [4.5, 8.24, 3.92], [8.41, 4.31, 4.24], [9.75, 9.71, 4.16], [10.22, 7.24, 9.07], [10.33, 6.53, 4.44], [1.7, 1.22, 7.48], [7.99, 2.83, 8.03], [9.88, 3.06, 10.7], [6.87, 9.93, 5.48], [5.02, 6.77, 9.7], [2.09, 9.92, 2.85], [1.77, 4.9, 2.87], [7.17, 1.88, 10.16], [3.31, 5.72, 5.44], [1.32, 1.14, 5.14], [1.97, 8.43, 5.44], [3.06, 5.31, 8.34], [5.55, 8.81, 1.3], [8.56, 8.13, 2.22], [5.51, 4.96, 4.14], [9.79, 5.41, 1.87], [6.49, 1.93, 4.09]]}}, "density": {"method": "It's an input.", "g_per_cm3": 2.81}, "pressure": {"method": "The static pressure at that density, in r²SCAN+rVV10 by our DFT code.", "known_error": "It was within 1.5 GPa of VASP's in 19 films. It depends on the quench, and isn't a prediction of a deposited film's stress.", "caution": "Some of these results are doubtful; see the notes after them.", "gpa": -10.6, "notes_on_the_results": {"caution": ["At this density the quenched network is strongly stretched, so the values below aren't those of a film that is free of stress."]}}, "thermal_conductivity": {"method": "Calculated by the harmonic theory of Allen and Feldman, in r²SCAN+rVV10 without spin, by our plane-wave PAW DFT code. That relaxed the cell's atoms again at its volume, to 0.003 eV/Å, and found its force constants by perturbation theory, at 500 eV and the k-point (¼, ¼, ¼). They were interpolated to 4×4×4 wavevectors, with the long-ranged forces of the Born charges. A mode's diffusivity sums its couplings to the others by the heat flux, and we gave that sum's delta function a Gaussian's standard deviation of 1.7 meV, which is four spacings of the lower half of the modes. The modes have Bose–Einstein statistics, and the structure is frozen at every temperature. Anharmonicity, the long free paths of sound waves, any electrons' heat and a film's interfaces are left out.", "known_error": "It failed its check, and can read far too low. For 17 films of silicon nitride, silicon and carbon at room temperature, it gave a median 0.7 of the measured value, and 0.4 to 1.0 for eight in ten. It told them apart no better than one constant does. Hydrogenated silicon came out at a third of the measured value, and a bulk diamond-like carbon at under a tenth. Three carbon films read 0.8 to 1.5 at room temperature, and 0.4 to 0.9 at 100 K.", "cautions": ["Some of these results are doubtful; see the notes after them."], "at_300_k_w_per_m_k": 1.4, "along_x_y_and_z_at_300_k_w_per_m_k": [1.44, 1.36, 1.4], "by_temperature_w_per_m_k": {"100 K": 0.52, "150 K": 0.842, "200 K": 1.09, "250 K": 1.27, "300 K": 1.4, "400 K": 1.57, "500 K": 1.67, "600 K": 1.74}, "notes_on_the_results": {"cautions": ["In this cell, halving or doubling the Gaussian changes the value at 100 K by 23%."]}}, "dielectric_response": {"method": "Perturbation theory in r²SCAN+rVV10 by our DFT code, on a shifted 2×2×2 mesh, with the ions' part from the harmonic modes at Γ. One soft mode can dominate that part in a cell.", "known_error": "These weren't checked against measurements, and defect levels in a quenched cell's gap can inflate them. In 16 cells the electronic constant was a median 7% above that of a method in VASP, and the static one 11%.", "electronic_dielectric_constant": 4.68, "static_dielectric_constant": 9.43, "mean_born_charges_e": {"N": -2.57, "Si": 3.12}}, "notes_on_the_results": {"remarks": ["1 of the 6 melts ended with crystallites or stacked layers, and is left out."]}, "run_times": ["r²SCAN+rVV10 relaxation, perturbation theory with a field and Allen–Feldman sums in our DFT code (102 atoms): 571 s on 16 vCPUs (AMD EPYC)."]}